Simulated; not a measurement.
{"series": "Ru(EtCp)2* (EtCp is ethylcyclopentadienyl, C7H9), on the clean faces of conductors", "what_changes": "the face", "about": "These values are gathered from the members' own records, and the series may have further members that aren't given here. A pair of members is compared in the methods that have both. The methods disagree on it if two put it in opposite orders, each by more than any stated margin, and it's otherwise too close to tell if one is within that margin. Signs are counted likewise. A percentage is null where the mean size is within the margin. Agreement between methods doesn't show that they're right.", "quantities": [{"quantity": "the energy of Ru(EtCp)2(g) → Ru(EtCp)2*, in eV", "methods_and_checks": ["Plane-wave PAW DFT. rev-vdW-DF2 made the structures and vibrations, from starts that learned potentials proposed, and r²SCAN+rVV10, optB88-vdW and RPBE are single points on those structures. optB88-vdW is close kin to rev-vdW-DF2, so their agreement shows little, and RPBE has no dispersion, so it binds large fragments too weakly. A star marks what is adsorbed. Each fragment is alone in its cell on a clean face, where a film that grows is crowded and rough. Energies are electronic, with no zero-point energy unless they say so. Against 9 binding energies of H, O and small molecules on Ru, Rh and Ir, derived from measurements, the mean absolute error was 0.33 eV (29% of the mean size) in rev-vdW-DF2, 0.49 (43%) in r²SCAN+rVV10, 0.33 (29%) in optB88-vdW and 0.29 (25%) in RPBE. In rev-vdW-DF2, all of them were too strong. RPBE's error is mostly that of NH₃ and two alkanes, which it binds too weakly or not at all. In rev-vdW-DF2, 7 differences between them of over 0.2 eV (0.61 on average) were 25% off, and 100% had the right sign. So rev-vdW-DF2 missed our pass mark (0.2 eV and 25%, with differences under 50% off and 85% right in sign). Trends between faces are barely tested. No measured case had a halogen, a precursor or a large ligand, or was on Mo or a compound. In all 26 whole reactions that were checked against tabulated enthalpies (of metal halides, carbonyls and RuO₄), all four methods put the way from the gaseous precursor to the film too far uphill, by a mean 1.6 to 1.9 eV a molecule (47% to 57% of the mean size). Their spread doesn't show this error, and how it's shared among the steps is unknown."], "members": [{"member": "CsCl-type RuSi(110)", "rev-vdW-DF2": -0.9, "r²SCAN+rVV10": -1.07, "optB88-vdW": -1.03, "RPBE": 0.54}, {"member": "Ru(0001)", "rev-vdW-DF2": -1.45, "r²SCAN+rVV10": -1.83, "optB88-vdW": -1.45, "RPBE": 0.58}, {"member": "Ru(10-11)", "rev-vdW-DF2": -1.66, "r²SCAN+rVV10": -2.07, "optB88-vdW": -1.61, "RPBE": 0.57}, {"member": "Ru(10-15)", "note": "It has a ring that lies on the slab, and holds its Ru by only one carbon, so it's well on the way to splitting.", "rev-vdW-DF2": -3.07, "r²SCAN+rVV10": -3.64, "optB88-vdW": -2.86, "RPBE": 0.29}, {"member": "RuAl(100)", "rev-vdW-DF2": -0.75, "r²SCAN+rVV10": -0.79, "optB88-vdW": -0.88, "RPBE": 0.29}, {"member": "RuAl(110)", "rev-vdW-DF2": -1.3, "r²SCAN+rVV10": -1.5, "optB88-vdW": -1.35, "RPBE": 0.49}], "agreement": {"margin": 0.05, "all methods but RPBE": {"on_each_member's_sign": {"agree": 6, "disagree": 0}, "on_each_pair's_order": {"agree": 15, "disagree": 0}}, "all methods": {"on_each_member's_sign": {"agree": 0, "disagree": 6}, "on_each_pair's_order": {"agree": 4, "disagree": 6, "too_close_to_tell": 5}}, "r²SCAN+rVV10 against rev-vdW-DF2": {"on_each_member's_sign": {"agree": 6, "disagree": 0}, "on_each_pair's_order": {"agree": 15, "disagree": 0}, "mean_difference": -0.295, "mean_absolute_difference_as_percent_of_the_mean_size": 19.4, "mean_absolute_difference_in_changes_between_members_as_percent_of_their_mean_size": 25.3}, "optB88-vdW against rev-vdW-DF2": {"on_each_member's_sign": {"agree": 6, "disagree": 0}, "on_each_pair's_order": {"agree": 15, "disagree": 0}, "mean_difference": -0.00833, "mean_absolute_difference_as_percent_of_the_mean_size": 6.2, "mean_absolute_difference_in_changes_between_members_as_percent_of_their_mean_size": 16.3}, "RPBE against rev-vdW-DF2": {"on_each_member's_sign": {"agree": 0, "disagree": 6}, "on_each_pair's_order": {"agree": 4, "disagree": 6, "too_close_to_tell": 5}, "mean_difference": 1.98, "mean_absolute_difference_as_percent_of_the_mean_size": 130.2, "mean_absolute_difference_in_changes_between_members_as_percent_of_their_mean_size": 101.3}}}]}